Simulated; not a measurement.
{"formula": "Cs3PaSn2S6", "space_group": "C2/m", "property": "Bader charges", "method": {"name": "r²SCAN+rVV10, with Bader's analysis of the density", "program": "our DFT code", "known_error": "In our tests on over 100 crystals, our DFT code's and VASP's mean charges of an element differed by 0.01 e in the median, and by about 0.3 e at most, in perchlorates, where our DFT code's match a calculation with all the electrons."}, "notes": ["A Bader charge is not an oxidation state: in a salt it's usually smaller, and in an alloy it also counts how the atoms share the space.", "Our own script averages the atoms' charges, and gives any maximum of the density on a bond between two like atoms of a non-metal or metalloid to those atoms.", "The values leave out spin–orbit coupling.", "The remaining notes are on the crystal's structure and ground state.", "Few compounds of Pa have been made, so a missing competing phase is likelier than usual.", "The gap in r²SCAN+rVV10 is typically 20 to 30% too narrow, by our tests.", "With spin–orbit coupling a gap in r²SCAN+rVV10 is usually too narrow, so it needn't be nearer the real one than the gap without."], "values": {"mean_charges_e": {"Cs": 0.79, "Pa": 2.31, "Sn": 1.1, "S": -1.15}, "mean_basin_volumes_Å3": {"Cs": 36.4, "Pa": 19.2, "Sn": 23.5, "S": 31.1}}, "structure": {"cell": {"a": 7.319, "b": 12.618, "c": 8.192, "beta": 106.98}, "sites": [["Cs", "2a", 0, 0, 0], ["Cs", "4g", 0, 0.3221, 0], ["Pa", "2d", 0, 0.5, 0.5], ["Sn", "4h", 0, 0.1659, 0.5], ["S", "4i", 0.2568, 0, 0.6882], ["S", "8j", 0.2141, 0.3457, 0.682]], "relaxed_in": "r²SCAN+rVV10", "starting_structure": "a calculated one from the Alexandria database"}, "ground_state": {"method": "r²SCAN+rVV10", "program": "our DFT code", "energy_above_hull_meV_per_atom": 23, "magnetic_order": "none"}, "run_times": {"this_property": ["Our DFT code, r²SCAN+rVV10 single point with Bader charges (12 atoms, 5×5×5 k-mesh): 11 s on 16 vCPUs (AMD EPYC)."]}}